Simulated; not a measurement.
{"formula": "BaHf(BO3)2", "space_group": "R-3c", "property": "point defect", "of": {"defect": "K on Ba's site"}, "method": {"name": "HSE06 supercell at one k-point, with the atoms held where r²SCAN left them after a search in PBEsol, and corrected for its size", "program": "VASP 6.6.1, with our DFT code for the band gap and the permittivities, and pydefect 0.10.1 for the correction", "known_error": "Only two deep acceptors' levels were checked, which were 0.06 and 0.13 eV deeper than measured; it binds localised holes less deeply than our study in r²SCAN, by up to 2 eV in the widest gaps."}, "notes": ["Charges from +1 to −1 were calculated, in a supercell of 80 atoms whose images lie 10.3 Å apart. There, at one mean-value k-point, away from Γ, VASP relaxed eight defect structures with PBEsol, and then, with r²SCAN, the best at each charge that the defect held. A relaxation stops, often at its first step in the second functional, once it is predicted to gain under 4 meV more in the first or 8 meV in the second, and that gain is counted. One that runs out of steps may have up to 50 meV left. The size correction (after Kumagai and Oba) uses a static permittivity of 11.3 to 12.9 by axis.", "Only the nearest neighbours are listed, so longer bonds may be left out.", "The remaining notes are on the crystal's structure and ground state.", "The gap in r²SCAN is typically 20 to 30% too narrow, by our tests."], "caution": "Some of these results are doubtful; see the notes after them.", "structure": {"cell": {"a": 5.155, "c": 33.952}, "sites": [["Ba", "6a", 0, 0, 0.25], ["Hf", "6b", 0, 0, 0], ["B", "12c", 0, 0, 0.1312], ["O", "36f", 0.0334, 0.4593, 0.2971]], "relaxed_in": "r²SCAN", "starting_structure": "a measured one from the Crystallography Open Database"}, "values": {"host_band_gap_eV": 6.59, "stable_charges": [0, -1], "further_charges_may_be_stable": true, "transition_levels": [{"charges": "0/-1", "above_valence_band_eV": null, "below_conduction_band_eV": null}]}, "ground_state": {"method": "r²SCAN", "program": "our DFT code", "energy_above_hull_meV_per_atom": 0, "magnetic_order": "none"}, "notes_on_the_results": {"notes": ["VASP then ran HSE06 on two of the defect's structures and on the perfect cell, with the atoms held. Those are the states that were stable in r²SCAN or might become so, and the hybrid hasn't tested any other charge. The valence-band top is the perfect cell's highest level, moved by r²SCAN's step from its k-point to the true top, and the gap of 6.6 eV is HSE06's by our DFT code. These values leave out spin–orbit coupling, which narrows the ground state's gap by 0.02 eV.", "As the Fermi level rises through the gap, the defect's charge goes from 0 to −1. (0/−1) isn't settled: at a charge of 0, the study in r²SCAN, with self-interaction taken out, traps its hole, and the hybrid binds it less than that study does, and by under 0.6 eV if at all, on a structure from that study. It isn't known whether the defect can turn positive.", "Counting from the valence-band top, the study from r²SCAN's energies, in the same gap, has (0/−1) at 1.10 eV. That study's energy at a charge of 0 isn't plain r²SCAN's, whose self-interaction tends to spread a carrier. The trapped hole's energy is taken from its orbital, as calculated in the same structure without that carrier.", "At a charge of −1, it has 12 O at 2.84 to 3.34 Å and 6 B at 3.40 Å, where Ba had 12 O at 2.79 to 3.29 Å and 6 B at 3.39 Å.", "With self-interaction taken out, the study in r²SCAN traps a hole 1.10 eV from the valence-band top, at a charge of 0. Methods can differ by half an eV or more on such a carrier, even on one structure.", "These further numbers aren't settled. A state at a charge of 0 isn't counted, since a carrier is bound less than in r²SCAN with its self-interaction taken out. If it is counted, then by HSE06's own states, at 0 and −1, (0/−1) lies 0.42 eV above the valence-band top.", "No starting structure put a second hole into the first one's distortion, so a state with two may lie lower than any here, which would deepen its level or add one.", "HSE06 often makes so wide a gap too narrow, by a few tenths of an eV or, in the widest, by over 2 eV, so levels may lie further from one edge or both than is given, and one just inside the true gap may be missed.", "The remaining notes are on the crystal's structure and ground state.", "The crystal's relaxation began in space group R3c with 20 atoms in the primitive cell, and ended within 0.03 Å of the higher symmetry of space group R-3c."]}, "run_times": {"this_property": ["Our DFT code, r²SCAN single point, 2 runs (20 atoms): 16 s (49 k-points) and 29 s (196 k-points) on 4 vCPUs (Intel Xeon).", "Our DFT code, HSE06 single point with band energies (20 atoms, 25 k-points, bands at 1 k-point): 49 s on 16 vCPUs (AMD EPYC).", "Our DFT code, r²SCAN single point with band energies (20 atoms, 100 k-points, bands at 4 k-points): 16 s on 4 vCPUs (AMD EPYC).", "Our DFT code, r²SCAN DFPT Γ-point phonons, permittivity and Born charges with their ground state (20 atoms, 49 k-points, further k-points of its own for the field's response): 3.3 min on 4 vCPUs (Intel Xeon 6975P-C).", "pydefect, finite-size charge corrections, 16 runs: 2 to 4 s each on 4 vCPUs (AMD EPYC), summing to 37 s.", "Its runs, timed or not, include those on the perfect crystal, and the semilocal search for the defect's structures."]}}